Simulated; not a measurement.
{"formula": "Sr2Cu4AgSb3", "space_group": "P-4m2", "property": "relaxed structure and formation energy", "method": {"name": "r²SCAN", "program": "dft", "known_error": "On compounds other than oxides and halides in our tests, it missed measured formation enthalpies by 0.06 eV per atom and volumes by 1.6% on average. Its competing phases and elements may have used any of our builds. Put on one zero, their energies agreed within 0.13 meV per atom in nine of ten, but about one magnetic run in fifty ended in another state."}, "notes": ["A learned potential took the relaxation's first steps, and DFT finished it. No distortion of lower symmetry was looked for, except any that an order of spins or orbitals brings, so the crystal may be unstable against one.", "The values with spin–orbit coupling rest on a further run, with no atom moved. All the others leave it out.", "The hull is built from a list of measured and predicted phases of these elements, in the same method. Most of those were relaxed by a learned potential and then loosely by DFT, which in a few left the potential's cell as it was.", "In our tests the cohesive energies of 22 transition metals missed by 0.4 eV per atom on average, and a compound carries its elements' errors in proportion.", "The states at the Fermi level are averaged over about 0.1 eV.", "A label such as Cu1 counts that element's sites, in the structure's order.", "The formation energy is relative to fcc Sr (ferromagnetic in r²SCAN, unlike the real metal; the moments lower that metal by about 8 meV per Sr atom), fcc Cu, fcc Ag and rhombohedral Sb.", "Our list of phases has no other structure of this formula, so none was compared."], "structure": {"cell": {"a": 4.488, "c": 10.702}, "sites": [["Sr", "2g", 0, 0.5, 0.2453], ["Cu", "1a", 0, 0, 0], ["Cu", "1b", 0.5, 0.5, 0], ["Cu", "2g", 0, 0.5, 0.6274], ["Ag", "1c", 0.5, 0.5, 0.5], ["Sb", "1d", 0, 0, 0.5], ["Sb", "2g", 0, 0.5, 0.8668]], "relaxed_in": "r²SCAN", "before_relaxation": {"source": "a calculated one from the Alexandria database", "space_group": "P-4m2", "cell": {"a": 4.494, "c": 10.9}, "sites": [["Sr", "2g", 0, 0.5, 0.2445], ["Cu", "1a", 0, 0, 0], ["Cu", "1b", 0.5, 0.5, 0], ["Cu", "2g", 0, 0.5, 0.6315], ["Ag", "1c", 0.5, 0.5, 0.5], ["Sb", "1d", 0, 0, 0.5], ["Sb", "2g", 0, 0.5, 0.8674]]}}, "values": {"formation_energy_eV_per_atom": -0.467, "energy_above_hull_meV_per_atom": 48, "cohesive_energy_eV_per_atom": 3.43, "band_gap_eV": 0.0, "states_at_fermi_level_per_eV_per_atom": 0.26, "unenhanced_sommerfeld_coefficient_mJ_per_K2_per_mol_of_atoms": 0.6, "density_g_per_cm3": 6.95, "volume_Å3_per_atom": 21.56, "magnetic_order": "none", "formation_energy_with_spin_orbit_eV_per_atom": -0.466, "band_gap_with_spin_orbit_eV": 0.0, "states_at_fermi_level_with_spin_orbit_per_eV_per_atom": 0.26, "dimensions_of_bonding": 3, "is_polar": false, "nearest_neighbours_Å": {"Cu–Sb": 2.56, "Cu–Ag": 2.63, "Sr–Sb": 3.39}, "neighbours": {"Sr": "6 Sb (4 at 3.39 and 2 at 3.53 Å), 8 Cu at 3.45 Å and 2 Ag at 3.53 Å [1 more Sb at 4.05 Å]", "Cu1 and Cu2": "4 Sb at 2.66 Å, 4 Cu at 3.17 Å and 4 Sr at 3.45 Å", "Cu3": "3 Sb (1 at 2.56 and 2 at 2.63 Å), 2 Ag at 2.63 Å and 4 Sr at 3.45 Å", "Ag": "4 Cu at 2.63 Å, 4 Sb at 3.17 Å and 4 Sr at 3.53 Å [distorted cuboctahedron]", "Sb1": "4 Cu at 2.63 Å, 4 Ag at 3.17 Å and 4 Sr at 3.53 Å [distorted cuboctahedron]", "Sb2": "5 Cu (1 at 2.56 and 4 at 2.66 Å) and 4 Sr at 3.39 Å [1 more Sr at 4.05 Å]"}, "lowest_mixture_of_other_formulas": [{"formula": "SrCu2Sb2", "space_group": "P4/nmm", "share_of_atoms": 0.5, "formation_energy_eV_per_atom": -0.503, "structure_is_from": "the Materials Project"}, {"formula": "SrAgSb", "space_group": "P6_3/mmc", "share_of_atoms": 0.3, "formation_energy_eV_per_atom": -0.879, "structure_is_by_analogy": true}, {"formula": "Cu", "share_of_atoms": 0.2}], "energy_above_that_mixture_meV_per_atom": 48}, "notes_on_the_results": {"notes": ["No lower state came from starting with parallel spins."]}, "run_times": {"relaxation_and_ground_state": ["The learned potential PET-MAD, first guess at the structure, which DFT may not use (10 atoms): 11 s on 4 vCPUs (AMD EPYC).", "r²SCAN single point, 5 runs (10 atoms): from 12 s (144 k-points, light settings) to 30 s (384 k-points) on 4 vCPUs (AMD EPYC), summing to 1.8 min.", "r²SCAN relaxation, 2 runs (10 atoms, 5 steps): 13 s (196 k-points) and 15 s (384 k-points) on 16 vCPUs (AMD EPYC).", "r²SCAN single point with band energies (10 atoms, 196 k-points, bands at 121 k-points): 17 s on 16 vCPUs (AMD EPYC).", "r²SCAN single point with density of states (10 atoms, 147 k-points, 1,176-point k-mesh for the density of states): 14 s on 16 vCPUs (AMD EPYC).", "r²SCAN+SOC single point with density of states (10 atoms, 147 k-points, 1,176-point k-mesh for the density of states): 45 s on 16 vCPUs (AMD EPYC).", "Together these used 36 vCPU-minutes."]}}